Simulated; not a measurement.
{"formula": "NiB4O7", "space_group": "Cmcm", "property": "surface energy and band edges", "of": {"face": "(0 1 0)", "termination": "O, with 2 B (out of B2O4) at 0.75 Å, Ni at 1.20 Å, 4 O (out of B2O4) at 1.57 Å and 2 O at 2.61 Å beneath it as cut"}, "method": {"name": "r²SCAN+U (U = 2.4 eV on Ni) on a slab", "program": "dft", "known_error": "Magnets with a gap are untested, and on ten faces of other crystals ionisation energies were on average 0.8 eV too low in r²SCAN and 0.4 eV off in HSE06, and up to 1.7 and 1.1 too low. No slab in those tests had a U."}, "notes": ["The slab was started in the crystal's magnetic order, and no other was tried at the face.", "The band edges are the crystal's own, and leave out the face's states in the gap.", "The moments are sizes, for each element's outermost atoms, however deep those lie. Each is within a sphere whose radius is about 0.4 of its atom's shortest bond, so a change in that bond at the face changes the value by that alone.", "The cut isn't flat, but goes round some atoms.", "The cut breaks 7.1 B–O (1.55 Å) and 7.1 Ni–O (2.06 Å) bonds per nm², for the two new faces together.", "With a U, the d or f electrons at a face may have several states, and no other was sought.", "The slab is bare and stoichiometric. A learned potential (PET-OMat) chose its cut and starting positions, from which r²SCAN+U relaxed it, with its middle held. A reconstruction may have been missed.", "The remaining notes are on the crystal's structure and ground state.", "In our tests on oxides of divalent Mn or Ni, the gap in r²SCAN with a U was mostly too narrow, by up to 1.8 eV.", "r²SCAN+U can choose the wrong magnetic order, or give one to a crystal that really has none."], "caution": "The crystal's structure or ground state is in some doubt; see the notes after the results.", "structure": {"cell": {"a": 10.855, "b": 6.361, "c": 5.181}, "sites": [["Ni", "4c", 0, 0.2431, 0.25], ["B", "8e", 0.2017, 0, 0], ["B", "8g", 0.1159, 0.6847, 0.25], ["O", "4c", 0, 0.5675, 0.25], ["O", "8g", 0.2221, 0.5227, 0.25], ["O", "16h", 0.1266, 0.1859, 0.5229]], "relaxed_in": "r²SCAN+U (U = 2.4 eV on Ni)", "starting_structure": "a calculated one from the Materials Project", "slab": {"atoms": 288, "thickness_A": 19.1, "surface_cell": {"a": 10.36, "b": 12.03, "gamma": 64.5}}}, "values": {"surface_energy_J_per_m2": 0.92, "ionisation_energy_eV": 6.73, "electron_affinity_eV": 3.11, "gap_at_face_eV": 1.69, "empty_surface_states_below_conduction_bottom_eV": 1.93, "tensile_surface_stress_averaged_over_directions_N_per_m": 1.3, "outer_atoms_move_out_from_slab_middle_A": {"O": -0.1}, "moment_within_spheres_of_topmost_atoms_μB": {"Ni": 1.7}, "their_moment_within_spheres_in_the_crystal_μB": {"Ni": 1.71}}, "ground_state": {"method": "r²SCAN+U", "program": "dft", "energy_above_hull_meV_per_atom": 5, "magnetic_order": "antiferromagnetic"}, "notes_on_the_results": {"notes": ["A calculation of the band edges in HSE06 failed.", "The remaining notes are on the crystal's structure and ground state.", "The crystal lies 5 meV per atom above another structure of this formula, one from OQMD in space group P6_522."]}, "run_times": {"this_property": ["The learned potential PET-OMat, first guess at the structure, which DFT may not use (48 atoms): 16 s on 4 vCPUs (AMD EPYC).", "The learned potential PET-OMat, screening and relaxations of candidate slabs, 5 runs: from 10 s (at most 96 atoms) to 10 min (at most 200 atoms, 4 faces) on 16 vCPUs, summing to 23 min.", "r²SCAN+U relaxation in a fixed cell, 6 runs (4 k-points, spin-polarised, cell with vacuum): from 54 s (96 atoms, 4 steps) to 5.5 min (288 atoms, 5 steps) on 16 vCPUs (AMD EPYC), summing to 16 min.", "r²SCAN+U single point, 12 runs (spin-polarised): from 17 s (48 atoms, 45 k-points) to 6.8 min (288 atoms, 4 k-points, cell with vacuum) on 16 vCPUs (AMD EPYC), summing to 21 min.", "r²SCAN+U single point with band energies, 5 runs (spin-polarised): from 10 s (48 atoms, 18 k-points, bands at 1 k-point) to 13 min (288 atoms, 4 k-points, bands at 14 k-points, cell with vacuum) on 16 vCPUs (AMD EPYC), summing to 21 min.", "HSE06 single point with band energies (48 atoms, 18 k-points, bands at 2 k-points, spin-polarised): 77 s on 16 vCPUs (AMD EPYC).", "HSE06 single point, with its SCF unconverged, 2 runs (96 atoms, 4 k-points, spin-polarised, cell with vacuum): 18 to 30 min each on 16 vCPUs (AMD EPYC).", "HSE06 single point, with its SCF unconverged, 2 runs (192 atoms, 2 k-points, spin-polarised, cell with vacuum): 65 to 67 min each on 32 vCPUs (Intel Xeon).", "HSE06 single point (96 atoms, 4 k-points, spin-polarised, cell with vacuum): 3.7 min on 16 vCPUs (AMD EPYC).", "Together these used 106 vCPU-hours.", "These runs were for 3 cuts of its faces together."]}}